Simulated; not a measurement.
{"material": "amorphous SiO₂/largely crystalline HfO₂ with an oxide layer of 75% Be and 25% Sr", "family": "dipole layers between amorphous silica and largely crystalline hafnia", "design": {"dopant": "Be", "codopant": "Sr", "share": 25}, "added_cations_1e14_per_cm2": {"Be": 5.44, "Sr": 1.81}, "method": "Learned potentials made this structure. NEP89 quenched the two films, and PET-MAD relaxed them, and then, with every mass set to 25 u, melted the middle of the stack at 5000 K, held it at 3200 K for 4.5 ps, cooled it to 1400 K in 9 ps and then to 100 K, and relaxed it. r²SCAN at 500 eV (PAW, Γ point, dipole correction) then relaxed it for up to 12 steps, towards 0.12 eV/Å. Atoms tagged 0 stayed where the potentials put them, and those tagged 2 moved as one body. The undoped stacks' and crystalline oxides' values were calculated beforehand in the DFT code, with the same PAW files. A threshold shift is the vacuum step of a blank, which is the same stack with a layer of HfO₂, less this stack's.", "check_against_measurements": "This method missed its check: for six elements, differences between mean shifts were 0.32 V off, where 0.25 was allowed and predicting no change gives 0.44. That supports a large change's direction, and not its size. The other quantities are unchecked. No measured shift was compared for Be. Measured with Sr alone, in other stacks: the most negative of five caps of unknown dose (Kirsch et al., Applied Physics Letters, 2008), whose shifts were 0.25 to 0.6 V in size (Sivasubramani et al., VLSI Symposium 2007).", "limits": "There is no silicon channel, gate metal or fixed charge, and the layer was put at the interface by hand. The potentials have no explicit long-range electrostatics. PET-MAD's energies favour large dipoles more than r²SCAN's do, so it probably exaggerates differences between layers. The slab's free faces can set its gap. The melt's height is fixed by an assumed volume for each oxide, which the added thickness mostly repeats.", "note": "This is one small glass. Its step scatters from glass to glass by 0.6 to 1.2 V, depending on the layer, so only the mean of many is a prediction. A state's shares are as the DFT code divides it among the atoms, and another division would give other shares.", "zero_of_the_shifts": "The blank only adds HfO₂ to HfO₂, which should shift nothing, yet its vacuum step lies 0.26 ± 0.05 V from that of the stack with no layer, for an unknown cause. So the zero of these shifts is unsure by about that much, and those from the blank were mostly more negative than the measured ones.", "threshold_shift_of_all_cells_V": {"mean": -0.321, "standard_error": 0.072, "cells": 128, "mean_from_the_stack_with_no_layer": -0.056}, "r2SCAN": {"vacuum_step_hafnia_less_silica_eV": -1.101, "slab_gap_eV": 4.22, "highest_filled_state_shares": {"Si": 0.0, "O": 0.94, "Hf": 0.04, "Be": 0.01, "Sr": 0.01}, "lowest_empty_state_shares": {"Si": 0.0, "O": 0.39, "Hf": 0.6, "Be": 0.0, "Sr": 0.0}, "threshold_shift_V": -0.166, "largest_force_left_eV_per_angstrom": 0.378, "dopants": {"Be": {"effective_coordination_number": 3.39, "oxygen_bond_angstrom": 1.597, "share_of_its_oxygens_on_Si": 0.22, "share_of_its_oxygens_on_Hf": 0.78}, "Sr": {"effective_coordination_number": 4.75, "oxygen_bond_angstrom": 2.536, "share_of_its_oxygens_on_Si": 0.3, "share_of_its_oxygens_on_Hf": 0.9}}, "Si_O_Si_bridges": 44, "oxygens_on_one_Si": 8, "O_O_bonds": 0}, "structure_from_the_learned_potentials": {"cell_angstrom": [10.5, 10.5, 28.0], "elements": "Si O Si O O O O O O Si O O Si O O O Si O O O Si O O O Si O O O O O Si O Si Si Si Si Si Si O O O O O Si Si O O O Si O O Si O Si Si O O Si O Si O O O O Si O O O O O Si O O O O Hf O O O O Hf O O Hf O Hf Hf O O O O O Hf O Hf O Hf O Hf Hf Hf O Hf O Hf O Hf O Hf O O Hf O O Hf O Hf O O O O O O Hf Hf Hf Hf O O O O Hf O O O O O O O O O Hf O O Be Be Be O O Sr O O O O O Sr Be Be Be O", "tags": "1101011001111011100000001111101011110001110010010010100110011011100100011222211212221212111121121112121222112221121122111211122112222222111122121111111111111111", "positions_angstrom": [[5.12, 5.439, 15.322], [3.209, 0.417, 10.3], [9.562, 9.841, 6.557], [7.634, 6.023, 10.082], [8.583, 8.67, 5.949], [10.324, 2.249, 11.829], [0.776, 1.904, 15.015], [3.155, 3.699, 8.112], [9.185, 4.072, 5.852], [2.922, 5.153, 11.486], [2.976, 0.876, 13.014], [9.608, 10.379, 11.144], [7.708, 7.628, 9.737], [2.905, 9.26, 7.845], [3.944, 8.456, 10.122], [5.743, 3.317, 9.803], [2.781, 9.464, 9.547], [1.441, 1.63, 7.548], [7.373, 2.01, 6.032], [2.531, 6.176, 7.562], [7.741, 3.559, 6.483], [5.068, 5.57, 7.842], [2.299, 7.861, 5.622], [6.284, 1.317, 8.303], [9.002, 1.311, 11.614], [1.171, 2.926, 9.778], [9.231, 8.091, 10.069], [4.349, 4.494, 11.919], [4.786, 7.59, 12.518], [8.574, 0.166, 7.574], [5.102, 8.583, 11.281], [7.752, 3.458, 8.139], [3.44, 7.294, 13.405], [7.006, 2.47, 9.207], [5.517, 3.507, 11.388], [3.973, 0.748, 11.769], [7.122, 0.737, 7.047], [2.515, 6.272, 5.945], [0.587, 4.054, 7.568], [10.422, 8.128, 12.396], [5.034, 2.055, 11.95], [3.189, 5.527, 9.94], [2.121, 0.061, 5.644], [1.067, 1.28, 5.979], [8.191, 5.088, 11.286], [4.037, 5.784, 5.468], [10.129, 0.573, 5.645], [1.277, 9.077, 10.156], [3.575, 5.255, 8.396], [0.416, 9.106, 7.069], [8.506, 2.58, 15.873], [7.108, 8.424, 6.648], [9.606, 4.459, 10.785], [5.492, 5.781, 6.282], [1.964, 9.177, 6.519], [6.585, 8.301, 10.698], [2.484, 8.504, 13.872], [1.657, 3.068, 8.284], [7.347, 8.009, 8.208], [0.402, 3.504, 11.053], [6.997, 4.077, 11.85], [6.373, 9.893, 6.489], [2.534, 6.426, 12.366], [1.622, 4.22, 11.856], [10.327, 8.943, 10.947], [0.985, 2.749, 5.27], [1.237, 5.369, 5.396], [7.996, 1.88, 10.386], [6.233, 7.219, 6.016], [6.572, 4.59, 5.956], [0.334, 4.105, 5.967], [8.535, 5.963, 12.615], [7.452, 6.928, 19.129], [2.366, 8.24, 20.91], [0.603, 3.307, 22.725], [4.115, 7.126, 21.196], [5.861, 5.72, 20.711], [0.369, 7.531, 15.171], [7.648, 1.582, 19.012], [7.619, 0.5, 22.662], [6.133, 0.243, 18.633], [4.111, 3.311, 22.723], [0.61, 0.498, 22.667], [4.109, 1.875, 21.198], [4.328, 4.416, 18.854], [0.615, 7.124, 21.203], [9.188, 5.902, 18.418], [7.607, 3.309, 22.721], [5.217, 6.221, 16.78], [9.771, 4.675, 17.013], [0.602, 1.612, 18.986], [9.443, 10.262, 16.678], [9.358, 4.459, 22.298], [8.389, 1.337, 13.092], [5.872, 5.615, 18.623], [2.354, 0.463, 20.713], [7.492, 8.733, 15.649], [7.875, 9.608, 19.058], [9.432, 0.962, 14.961], [2.357, 4.458, 22.298], [2.152, 0.336, 18.498], [5.859, 2.991, 20.903], [0.584, 8.24, 16.996], [4.108, 5.75, 22.664], [0.605, 1.873, 21.196], [4.121, 8.558, 22.725], [4.393, 8.361, 16.632], [4.248, 6.99, 19.08], [5.86, 4.46, 22.292], [7.615, 8.559, 22.722], [5.866, 8.243, 20.901], [2.113, 0.332, 14.807], [0.609, 6.618, 18.793], [9.358, 5.719, 20.717], [2.6, 5.867, 18.513], [5.082, 10.071, 11.892], [9.368, 9.711, 22.294], [9.369, 8.241, 20.909], [2.36, 4.315, 17.284], [1.691, 9.841, 16.64], [7.498, 0.013, 15.019], [0.62, 8.556, 22.73], [0.362, 10.018, 14.219], [3.972, 2.996, 17.471], [9.438, 0.36, 18.613], [7.61, 1.875, 21.192], [5.868, 9.708, 22.293], [0.534, 9.512, 18.812], [3.926, 1.721, 19.117], [5.862, 0.466, 20.711], [7.606, 5.752, 22.67], [7.615, 7.126, 21.197], [4.112, 0.5, 22.666], [2.356, 2.987, 20.913], [9.364, 0.466, 20.706], [2.351, 5.715, 20.715], [4.043, 10.064, 15.497], [2.526, 7.345, 17.114], [5.725, 8.124, 15.152], [8.89, 7.642, 17.31], [0.609, 5.748, 22.675], [2.366, 9.709, 22.298], [6.334, 8.85, 17.475], [9.357, 2.993, 20.904], [7.657, 8.287, 18.326], [4.204, 0.484, 16.714], [9.26, 7.34, 13.056], [2.857, 1.464, 16.749], [8.236, 7.618, 14.167], [0.954, 4.3, 15.354], [6.485, 5.399, 14.478], [7.501, 4.559, 17.947], [4.104, 9.904, 18.06], [5.486, 1.416, 17.012], [3.845, 6.209, 14.593], [6.329, 2.058, 14.631], [0.81, 8.481, 13.961], [7.502, 6.288, 13.831], [8.5, 3.742, 16.884], [4.773, 3.883, 15.728]]}, "structure_after_r2SCAN": {"cell_angstrom": [10.5, 10.5, 28.0], "elements": "Si O Si O O O O O O Si O O Si O O O Si O O O Si O O O Si O O O O O Si O Si Si Si Si Si Si O O O O O Si Si O O O Si O O Si O Si Si O O Si O Si O O O O Si O O O O O Si O O O O Hf O O O O Hf O O Hf O Hf Hf O O O O O Hf O Hf O Hf O Hf Hf Hf O Hf O Hf O Hf O Hf O O Hf O O Hf O Hf O O O O O O Hf Hf Hf Hf O O O O Hf O O O O O O O O O Hf O O Be Be Be O O Sr O O O O O Sr Be Be Be O", "tags": "1101011001111011100000001111101011110001110010010010100110011011100100011222211212221212111121121112121222112221121122111211122112222222111122121111111111111111", "positions_angstrom": [[5.128, 5.648, 15.053], [3.328, 0.558, 10.122], [9.562, 9.841, 6.557], [7.714, 6.246, 10.289], [8.583, 8.67, 5.949], [10.242, 2.401, 11.82], [0.706, 2.266, 14.685], [3.155, 3.699, 8.112], [9.185, 4.072, 5.852], [2.933, 5.254, 11.464], [2.918, 1.187, 12.718], [9.712, 10.54, 10.962], [7.8, 7.786, 9.746], [2.905, 9.26, 7.845], [4.068, 8.598, 10.001], [5.744, 3.431, 9.75], [2.865, 9.57, 9.481], [1.441, 1.63, 7.548], [7.373, 2.01, 6.032], [2.531, 6.176, 7.562], [7.741, 3.559, 6.483], [5.068, 5.57, 7.842], [2.299, 7.861, 5.622], [6.284, 1.317, 8.303], [9.0, 1.384, 11.484], [1.215, 2.959, 9.8], [9.342, 8.248, 9.929], [4.361, 4.575, 11.892], [4.879, 7.61, 12.264], [8.574, 0.166, 7.574], [5.2, 8.737, 11.165], [7.752, 3.458, 8.139], [3.55, 7.428, 13.204], [6.964, 2.511, 9.181], [5.576, 3.653, 11.339], [4.025, 0.912, 11.603], [7.122, 0.737, 7.047], [2.515, 6.272, 5.945], [0.587, 4.054, 7.568], [10.554, 8.333, 12.282], [5.141, 2.158, 11.852], [3.189, 5.55, 9.912], [2.121, 0.061, 5.644], [1.067, 1.28, 5.979], [8.335, 5.204, 11.374], [4.037, 5.784, 5.468], [10.129, 0.573, 5.645], [1.381, 9.223, 10.1], [3.575, 5.255, 8.396], [0.416, 9.106, 7.069], [8.456, 2.739, 15.658], [7.108, 8.424, 6.648], [9.665, 4.57, 10.664], [5.492, 5.781, 6.282], [1.964, 9.177, 6.519], [6.721, 8.616, 10.634], [2.627, 8.633, 13.772], [1.657, 3.068, 8.284], [7.347, 8.009, 8.208], [0.422, 3.602, 11.032], [7.056, 4.201, 11.81], [6.373, 9.893, 6.489], [2.544, 6.628, 12.174], [1.619, 4.336, 11.874], [10.414, 9.085, 10.837], [0.985, 2.749, 5.27], [1.237, 5.369, 5.396], [7.972, 1.944, 10.323], [6.233, 7.219, 6.016], [6.572, 4.59, 5.956], [0.334, 4.105, 5.967], [8.851, 5.839, 12.782], [7.337, 7.288, 18.706], [2.238, 8.612, 20.491], [0.475, 3.678, 22.306], [3.987, 7.498, 20.778], [5.733, 6.091, 20.292], [0.162, 7.743, 14.68], [7.562, 1.905, 18.611], [7.491, 0.871, 22.243], [6.067, 0.499, 18.231], [3.983, 3.682, 22.304], [0.482, 0.869, 22.249], [3.981, 2.247, 20.78], [4.192, 4.794, 18.493], [0.487, 7.495, 20.784], [9.042, 6.247, 17.959], [7.479, 3.681, 22.302], [5.091, 6.572, 16.416], [9.621, 5.004, 16.571], [0.495, 1.969, 18.589], [9.777, 10.56, 16.352], [9.23, 4.831, 21.879], [8.314, 1.301, 12.927], [5.749, 5.988, 18.221], [2.226, 0.834, 20.294], [7.071, 8.822, 15.2], [7.822, 9.931, 18.491], [9.435, 1.211, 14.701], [2.229, 4.83, 21.88], [2.075, 0.694, 18.151], [5.731, 3.362, 20.484], [0.434, 8.665, 16.627], [3.98, 6.122, 22.246], [0.477, 2.244, 20.777], [3.994, 8.93, 22.306], [3.983, 8.819, 16.18], [4.062, 7.359, 18.663], [5.732, 4.832, 21.874], [7.487, 8.931, 22.304], [5.738, 8.614, 20.483], [2.108, 0.785, 14.521], [0.443, 6.996, 18.332], [9.23, 6.091, 20.299], [2.461, 6.196, 18.107], [5.034, 10.178, 11.876], [9.24, 10.083, 21.875], [9.241, 8.612, 20.491], [2.242, 4.648, 16.864], [1.937, 9.967, 16.27], [7.517, 0.138, 15.016], [0.492, 8.927, 22.312], [0.489, 10.285, 13.958], [3.833, 3.38, 17.135], [9.331, 0.776, 18.207], [7.482, 2.247, 20.773], [5.74, 10.08, 21.874], [0.485, 9.829, 18.416], [3.699, 2.108, 18.741], [5.735, 0.838, 20.292], [7.478, 6.123, 22.251], [7.487, 7.498, 20.779], [3.984, 0.871, 22.248], [2.228, 3.359, 20.494], [9.236, 0.837, 20.288], [2.224, 6.086, 20.296], [4.103, 10.667, 15.113], [2.311, 7.559, 16.63], [5.242, 8.447, 14.662], [8.704, 7.961, 16.804], [0.481, 6.12, 22.256], [2.239, 10.08, 21.88], [6.103, 9.07, 17.063], [9.229, 3.365, 20.486], [7.511, 8.596, 17.821], [4.134, 0.909, 16.435], [9.643, 7.634, 13.458], [2.731, 1.816, 16.423], [8.132, 7.869, 13.811], [0.829, 4.738, 14.878], [6.544, 5.718, 14.323], [7.364, 4.899, 17.55], [4.019, 10.294, 17.713], [5.405, 1.778, 16.774], [3.811, 6.182, 14.248], [6.201, 2.048, 14.41], [0.973, 8.77, 13.635], [7.682, 6.409, 13.651], [8.377, 4.03, 16.523], [4.843, 4.097, 15.477]]}, "run_times": ["melt and quench of 2 cells with the learned potential PET-MAD, 64 runs (160 atoms): 2,404 to 5,234 s each on 4 vCPUs (AMD EPYC, Intel Xeon).", "r²SCAN relaxation, 128 runs (160 atoms): 104 to 851 s each on 16 vCPUs (AMD EPYC, Intel Xeon).", "HSE06 single point, 4 runs (160 atoms): 372 to 573 s each on 16 vCPUs (AMD EPYC, Intel Xeon)."]}